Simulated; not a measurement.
{"formula": "BeSiAs2", "space_group": "I-42d", "property": "band gap under pressure", "method": {"name": "r²SCAN, from cells of slightly less and more volume with the shape and atoms relaxed, at 0 K", "program": "dft", "known_error": "In our tests of r²SCAN on nine mostly stiff crystals without moments, the gap's dE/d ln V was on average 1.0 eV from the measured one and its dE/dP 7 meV per GPa, though a soft crystal's error per GPa can be many times that."}, "notes": ["The remaining notes are on the crystal's structure and ground state.", "The gap in r²SCAN is typically 20 to 30% too narrow, by our tests."], "values": {"gap_slope_with_pressure_meV_per_GPa": -20.1, "gap_slope_with_log_volume_eV": 1.69, "least_direct_gap_slope_with_log_volume_eV": 2.0, "hydrostatic_bulk_modulus_GPa": 83.9}, "structure": {"cell": {"a": 5.334, "c": 10.645}, "sites": [["Be", "4a", 0, 0, 0], ["Si", "4b", 0, 0, 0.5], ["As", "8d", 0.2331, 0.25, 0.125]], "relaxed_in": "r²SCAN", "starting_structure": "a calculated one from the Materials Project"}, "ground_state": {"method": "r²SCAN", "program": "dft", "energy_above_hull_meV_per_atom": 0, "band_gap_eV": 1.32, "magnetic_order": "none"}, "notes_on_the_results": {"notes": ["With 2% less and more volume (steps of 0.02 in ln V), and the shape and atoms relaxed, the pressure changes by +1.75 and −1.61 GPa, which is a bulk modulus of 83.9 GPa. Each 1% of volume changes a by 0.34% and c by 0.32%.", "The r²SCAN gap changes by −35 meV when squeezed and by +33 meV when stretched, so dE/d ln V is 1.69 eV and dE/dP is −20.1 meV per GPa.", "The least direct gap changes by −41 meV when squeezed and by +39 meV when stretched, so its dE/d ln V is 2.00 eV and its dE/dP is −23.9 meV per GPa."]}, "run_times": {"this_property": ["r²SCAN relaxation in a fixed cell, 5 runs (8 atoms, 245 k-points): from 10 s (1 step) to 27 s (3 steps) on 4 vCPUs, summing to 78 s.", "r²SCAN single point with band energies, 3 runs (8 atoms, 75 k-points): from 7 s (bands at 41 k-points) to 8 s (bands at 42 k-points) on 4 vCPUs (AMD EPYC), summing to 23 s.", "Together these used 6.7 vCPU-minutes."]}}